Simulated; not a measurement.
{"formula": "C4H14Li2O12P4", "space_group": "C2/c", "property": "Seebeck coefficient against doping and temperature", "of": {"carriers": "holes"}, "method": {"name": "Boltzmann equation at a constant relaxation time, on r²SCAN's bands with spin–orbit coupling and without rVV10", "program": "The DFT code and BoltzTraP2 26.3.1", "known_error": "In our only tests with gaps over 1 eV in r²SCAN, on three oxides and TiCoSb, whose gaps reach 2.2 eV, it fell short of all 14 measured coefficients, typically by a third."}, "notes": ["BoltzTraP2 interpolated the bands from 136 k-points that symmetry leaves distinct, and misses further points near the edges by about 1 meV.", "Each mass is that of one parabolic band with as many holes and the same conductivity or Seebeck coefficient.", "The values without an axis are for grains of all orientations side by side. In so low a symmetry the axes are the conductivity's principal ones, which are found anew at each doping and temperature.", "While one sign of carrier conducts, the coefficient depends on how the relaxation time changes with energy, and not on its length. The second set of values has scattering in proportion to the density of states, which in doped crystals missed measurements by more, nearly always falling short, and sometimes had the wrong sign.", "Doping only moves the Fermi level in the static crystal's bands, which is crude at 10²¹ per cm³. Phonon drag and polarons are left out, and whether the crystal can be so doped or so heated isn't calculated.", "The remaining notes are on the crystal's structure and ground state.", "Another structure of this formula may hold other molecules, as an isomer does, and then isn't a form of the same compound.", "The gap in r²SCAN+rVV10 is typically 20 to 30% too narrow, by our tests."], "caution": "Some of these results are doubtful; see the notes after them.", "values": {"net_doping_per_cm3": [1e+18, 1e+19, 1e+20, 1e+21], "seebeck_coefficient_microvolt_per_K": {"300 K": [677, 480, 290, 138], "600 K": [777, 579, 381, 189], "900 K": [814, 616, 417, 220]}, "seebeck_coefficient_with_scattering_by_density_of_states_microvolt_per_K": {"300 K": [576, 378, 188, 43], "600 K": [699, 501, 305, 125], "900 K": [760, 561, 364, 172]}, "seebeck_coefficient_by_axis_microvolt_per_K": {"best conducting": {"300 K": [674, 476, 288, 138], "600 K": [780, 582, 384, 194], "900 K": [817, 619, 421, 224]}, "second": {"300 K": [678, 481, 291, 136], "600 K": [771, 573, 375, 182], "900 K": [806, 607, 409, 211]}, "third": {"300 K": [683, 485, 295, 140], "600 K": [784, 586, 389, 197], "900 K": [823, 625, 426, 230]}}, "conductivity_over_relaxation_time_1e18_per_ohm_m_s": {"300 K": [0.0071, 0.071, 0.68, 5.1], "600 K": [0.0042, 0.041, 0.41, 3.6], "900 K": [0.0029, 0.029, 0.29, 2.6]}, "conductivity_over_relaxation_time_by_axis_1e18_per_ohm_m_s": {"best conducting": {"300 K": [0.0093, 0.092, 0.88, 6.5], "600 K": [0.0054, 0.054, 0.53, 4.7], "900 K": [0.0038, 0.038, 0.38, 3.5]}, "second": {"300 K": [0.0087, 0.087, 0.83, 6.4], "600 K": [0.005, 0.05, 0.49, 4.3], "900 K": [0.0034, 0.034, 0.33, 3.0]}, "third": {"300 K": [0.0033, 0.033, 0.32, 2.5], "600 K": [0.002, 0.02, 0.2, 1.8], "900 K": [0.0015, 0.015, 0.15, 1.4]}}, "fermi_level_below_the_valence_band_top_eV": {"300 K": [-0.14, -0.08, -0.01, 0.06], "600 K": [-0.35, -0.23, -0.11, 0.02], "900 K": [-0.59, -0.41, -0.23, -0.04]}, "conductivity_mass_in_electron_masses": {"300 K": [4.0, 4.0, 4.2, 5.5], "600 K": [6.8, 6.8, 6.9, 7.8], "900 K": [9.7, 9.7, 9.8, 11]}, "seebeck_mass_in_electron_masses": {"300 K": [4.1, 4.2, 4.4, 5.4], "600 K": [4.5, 4.5, 4.5, 4.4], "900 K": [4.0, 4.0, 4.0, 3.8]}, "highest_power_factor_over_relaxation_time_1e10_W_per_m_K2_s": {"300 K": 9.8, "600 K": 13, "900 K": 13}, "doping_at_that_power_factor_per_cm3": {"300 K": 9e+20, "600 K": 1e+21, "900 K": 1e+21}, "seebeck_coefficient_at_that_power_factor_microvolt_per_K": {"300 K": 144, "600 K": 189, "900 K": 220}, "gap_of_these_bands_eV": 6.38}, "structure": {"cell": {"a": 16.465, "b": 8.95, "c": 4.763, "beta": 107.18}, "sites": [["Li", "4e", 0, 0.0046, 0.25], ["H", "4e", 0, 0.6451, 0.25], ["H", "8f", 0.1134, 0.3475, 0.4699], ["H", "8f", 0.2017, 0.132, 0.7775], ["H", "8f", 0.246, 0.1013, 0.1584], ["C", "8f", 0.2186, 0.1862, 0.9927], ["P", "8f", 0.1207, 0.2448, 0.0499], ["O", "8f", 0.0664, 0.113, 0.0712], ["O", "8f", 0.076, 0.3512, 0.7956], ["O", "8f", 0.1517, 0.3341, 0.3478]], "relaxed_in": "r²SCAN+rVV10", "starting_structure": "a measured one from the Crystallography Open Database"}, "ground_state": {"method": "r²SCAN+rVV10", "program": "dft", "energy_above_hull_meV_per_atom": 44, "magnetic_order": "none"}, "notes_on_the_results": {"notes": ["The bands have a gap of 6.38 eV, against a gap of 6.38 eV without spin–orbit coupling. Without spin–orbit coupling the ground state has a narrower gap, of 6.26 eV, but these bands' own was kept.", "Within 0.3 eV of their top, the valence bands have maxima at the zone-boundary point k = (1, 0, 0) (one valley), at a point near k = (1, 0.42, −0.5) (2 valleys, 0.17 eV lower), at a point near k = (0.29, 0.33, −0.39) (4 valleys, 0.26 eV lower) and at the zone-boundary point k = (0.5, 0.5, 0) (one valley, 0.28 eV lower). Here k is in the reciprocal axes of the conventional cell. Valleys with a barrier of under 15 meV between them count as one.", "The highest power factor is sought among the dopings of 10¹⁷ to 10²¹ per cm³ that give the coefficient the carriers' own sign, and leave the Fermi level within 0.5 eV of the gap. At 600 and 900 K it is still rising at one of those limits.", "The remaining notes are on the crystal's structure and ground state.", "The crystal's relaxation moved far from the starting structure.", "Its cell's c ends 12% shorter than in the measured structure from which it began, which is beyond the usual error.", "Another structure of this formula, in space group C2/c too but with its atoms arranged differently, lies 16 meV per atom below the crystal."]}, "run_times": {"this_property": ["r²SCAN single point (36 atoms, 40 k-points): 12 s on 4 vCPUs (AMD EPYC).", "r²SCAN single point (36 atoms, 135 k-points): 12 s on 16 vCPUs (AMD EPYC).", "r²SCAN single point with band energies, 2 runs (36 atoms, 40 k-points): 7 s (bands at 10 k-points) and 12 s (bands at 77 k-points) on 16 vCPUs (AMD EPYC).", "r²SCAN+SOC single point with band energies, 3 runs (36 atoms, 40 k-points): from 17 s (bands at 18 k-points) to 57 s (bands at 112 k-points) on 16 vCPUs (AMD EPYC), summing to 99 s.", "BoltzTraP2, band interpolation and Boltzmann transport (36 atoms, 13 bands, 136 irreducible k-points): 5 s on 4 vCPUs (Intel Xeon).", "BoltzTraP2, band interpolation and search for valleys (36 atoms, 13 bands, 136 irreducible k-points): 3 s on 4 vCPUs (Intel Xeon).", "Together these used 36 vCPU-minutes."]}}